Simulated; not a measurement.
{"formula": "Pa4PuO10", "space_group": "R-3m", "property": "magnetic ground state among collinear orders", "method": {"name": "r²SCAN", "program": "dft", "known_error": "On compounds of Ce, Yb and the actinides in our tests, it told rightly whether a magnet has a net moment or is an antiferromagnet in 29 of 41, and gave moments to 30 of 43 that have no magnetic order. Its competing phases and elements may have used any of our builds. Put on one zero, their energies agreed within 0.13 meV per atom in nine of ten, but about one magnetic run in fifty ended in another state."}, "notes": ["The moments are spins alone, and a site's is that within a sphere whose radius is about 0.4 of its atom's shortest bond.", "A label such as Pa1 counts that element's sites, in the structure's order.", "The values with spin–orbit coupling rest on a further run, with no atom moved and the spins started along c. All the others leave it out. A small change in an actinide's spin doesn't show that the coupling matters little.", "The polarisation is averaged over about 0.1 eV.", "Few compounds of Pa have been made, so a missing competing phase is likelier than usual.", "A partly filled 5f shell has several states in r²SCAN, and a calculation can end in one that is up to 0.1 eV per atom above the lowest, with another gap and another ranking of the magnetic orders.", "The moments on protactinium and plutonium are the spins alone, without the orbital moment, which opposes the spin and is usually as large or larger. The real moments on protactinium and plutonium, and their order, may be quite different, or they may vanish. With five 5f electrons plutonium's real moment is about 1 μB at most, and with six it is zero, so a larger spin here doesn't mean a larger real moment.", "r²SCAN can give a metal moments that are too large, or that the real one lacks, and can choose the wrong order."], "caution": "Some of these results are doubtful; see the notes after them.", "structure": {"cell": {"a": 3.875, "c": 47.133}, "sites": [["Pa", "6c", 0, 0, 0.2001], ["Pa", "6c", 0, 0, 0.3993], ["Pu", "3a", 0, 0, 0], ["O", "6c", 0, 0, 0.0529], ["O", "6c", 0, 0, 0.1501], ["O", "6c", 0, 0, 0.2493], ["O", "6c", 0, 0, 0.353], ["O", "6c", 0, 0, 0.4503]], "relaxed_in": "r²SCAN", "starting_structure": "a calculated one from the Alexandria database"}, "values": {"magnetic_order": "ferromagnetic", "kind_of_order_is_decided_in_this_method": false, "net_moment_μB_per_formula_unit": 8.0, "magnetisation_T": 0.46, "site_moments_μB": {"Pa1": 0.66, "Pa2": 0.45, "Pu": 4.43, "O4": -0.03}, "spin_polarisation_at_fermi_level_percent": 93, "whole_band_gap_of_the_insulating_spin_eV": 4.16, "with_spin_orbit": {"sizes_of_spin_moments_μB": {"Pa": 0.24, "Pu": 4.25}, "net_spin_moment_μB_per_formula_unit": 4.8}, "without_it_on_the_same_k_points": {"sizes_of_spin_moments_μB": {"Pa": {"from": 0.45, "to": 0.66}, "Pu": 4.43}, "net_spin_moment_μB_per_formula_unit": 8.0}, "list_of_orders": [{"order": "parallel spins", "energy_meV_per_magnetic_atom": 0}, {"order": "spins opposed in none of the Pa2–Pu pairs at 3.82 Å, none of the Pa1–Pa1 pairs at 3.87 Å and half of the Pa1–Pa2 pairs at 3.88 Å", "energy_meV_per_magnetic_atom": 1.5}, {"order": "spins opposed in half of the Pa2–Pu pairs at 3.82 Å, none of the Pa1–Pa1 pairs at 3.87 Å and none of the Pa1–Pa2 pairs at 3.88 Å", "energy_meV_per_magnetic_atom": 1.5}]}, "ground_state": {"method": "r²SCAN", "program": "dft", "energy_above_hull_meV_per_atom": 12}, "notes_on_the_results": {"notes": ["By their coarse meshes of k-points, the list's energies can be several meV off.", "The magnetic order is undecided, since a further order might lie lower by a rougher run, and the search that included it couldn't be completed. The values are for the lowest of the others.", "This is the lowest state found from 20 collinear starts. The list's distances and energies, per Pa or Pu atom, are from rougher runs with fewer k-points, on one structure close to the final one. With the two compared states relaxed and with the full k-points, the best other state (spins opposed in none of the Pa2–Pu pairs at 3.82 Å, 1/3 of Pa1–Pa1 at 3.87 Å and none of Pa1–Pa2 at 3.88 Å) lies 0.1 meV per Pa or Pu atom higher. The list leaves out further states, from +3.7 up.", "Parallel spins gain 17.8 meV per Pa or Pu atom on leaving the crystal's symmetry, under which the electrons share a degenerate level's orbitals equally. That comes from filling some of those orbitals rather than others, together with the distortion, and mostly from the filling if the atoms hardly move.", "Spin–orbit coupling, which the search of orders leaves out, splits an f shell's levels by itself, so the real crystal may gain nothing by distorting.", "A distortion to a lower symmetry strains the crystal by up to 0.3% and shifts atoms by up to 0.02 Å, which is averaged out in the structure that is given.", "It is a half-metal, with its gap in the minority spin. The polarisation's average reaches an edge of that gap, so the polarisation isn't a half-metal's 100% in the other spin, and the crystal may only be near one. r²SCAN puts the filled 5f levels of protactinium and plutonium too high and the empty ones too low, which can close a gap, and then makes its magnetic order and spin polarisation unreliable. Such salts are usually insulators, so the real crystal may well have a gap.", "Spin–orbit coupling takes the ground state's density of states at the Fermi level from 0.43 to 0.73 per eV per atom. So large a change may come from a sharp peak, and is then unreliable."]}}